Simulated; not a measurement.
{"series": "Core levels after a step on α-cristobalite SiO₂(101) with 4.9 single silanols per nm²: first SiCl₄ binds at O–H and loses Cl as HCl; and in this step HY replaces the grafted group's Cl with Y, releasing HCl", "what_changes": "the molecule HY", "about": "These values are gathered from the members' own records, and the series may have further members that aren't given here. A pair of members is compared in the methods that have both. The methods disagree on it if two put it in opposite orders, each by more than any stated margin, and it's otherwise too close to tell if one is within that margin. Signs are counted likewise. A percentage is null where the mean size is within the margin. Agreement between methods doesn't show that they're right.", "quantities": [{"quantity": "Si 2p3/2 binding energy from the clean face's vacuum level, in eV", "methods_and_checks": ["Plane-wave PAW DFT in VASP 6.6.1, as the difference of total energies with and without a core hole, corrected on a surface for the hole's periodic images. Each functional takes the same structure, which r²SCAN+rVV10 in our DFT code relaxed, mostly from a learned potential's proposal. Each element's binding energies are tied to one measured line, so the functionals' agreement on their size shows little, and it's their changes between members that test them. The runs have a frozen core, and on our test molecules r²SCAN's 2p shifts of Al, Si, P and S were on average 6 to 7% larger than all-electron PySCF's, by up to 0.6 eV, and some metals' were off by as large a share or more. A small shift whose initial- and final-state parts nearly cancel can be off by a larger one. A member with unlike atoms of an element gives the sort that its note names. Unless the quantity names an element, that atom can be of another element from one member to the next, as the one that binds comes first. Outside metals each face has its own zero, its vacuum level, so a change of binding energy between faces includes that of their potentials, and spectra wouldn't show it as it stands. Members can differ in their site and coverage, and their own records have the known errors."], "members": [{"member": "H₂O", "note": "2p3/2 of Si in Cl2HOSi, bonded to O and 2 Cl, and to O of the surface; its sort is unchecked against measurements", "r²SCAN": 109.1, "HSE06": 109.16, "PBEsol": 108.85}, {"member": "NH₃", "note": "2p3/2 of Si in Cl2H2NSi, bonded to N and 2 Cl, and to O of the surface; its sort is unchecked against measurements", "r²SCAN": 108.98, "HSE06": 109.04, "PBEsol": 108.76}], "agreement": {"margin": 0.1, "all methods": {"on_each_member's_sign": {"agree": 2, "disagree": 0}, "on_each_pair's_order": {"agree": 0, "disagree": 0, "too_close_to_tell": 1}}, "HSE06 against r²SCAN": {"on_each_member's_sign": {"agree": 2, "disagree": 0}, "on_each_pair's_order": {"agree": 1, "disagree": 0}, "mean_difference": 0.06, "mean_absolute_difference_as_percent_of_the_mean_size": 0.1, "mean_absolute_difference_in_changes_between_members_as_percent_of_their_mean_size": 0.0}, "PBEsol against r²SCAN": {"on_each_member's_sign": {"agree": 2, "disagree": 0}, "on_each_pair's_order": {"agree": 0, "disagree": 0, "too_close_to_tell": 1}, "mean_difference": -0.235, "mean_absolute_difference_as_percent_of_the_mean_size": 0.2, "mean_absolute_difference_in_changes_between_members_as_percent_of_their_mean_size": 25.0}}}, {"quantity": "Cl 2p3/2 binding energy from the clean face's vacuum level, in eV", "methods_and_checks": ["Plane-wave PAW DFT in VASP 6.6.1, as the difference of total energies with and without a core hole, corrected on a surface for the hole's periodic images. Each functional takes the same structure, which r²SCAN+rVV10 in our DFT code relaxed, mostly from a learned potential's proposal. Each element's binding energies are tied to one measured line, so the functionals' agreement on their size shows little, and it's their changes between members that test them. The runs have a frozen core, and on our test molecules r²SCAN's 2p shifts of Al, Si, P and S were on average 6 to 7% larger than all-electron PySCF's, by up to 0.6 eV, and some metals' were off by as large a share or more. A small shift whose initial- and final-state parts nearly cancel can be off by a larger one. A member with unlike atoms of an element gives the sort that its note names. Unless the quantity names an element, that atom can be of another element from one member to the next, as the one that binds comes first. Outside metals each face has its own zero, its vacuum level, so a change of binding energy between faces includes that of their potentials, and spectra wouldn't show it as it stands. Members can differ in their site and coverage, and their own records have the known errors."], "members": [{"member": "H₂O", "note": "2p3/2 of Cl in Cl2HOSi, bonded to Si; its sort is unchecked against measurements", "r²SCAN": 205.9, "HSE06": 205.91, "PBEsol": 205.85}, {"member": "NH₃", "note": "2p3/2 of Cl in Cl2H2NSi, bonded to Si; its sort is unchecked against measurements", "r²SCAN": 205.85, "HSE06": 205.86, "PBEsol": 205.8}], "agreement": {"margin": 0.1, "all methods": {"on_each_member's_sign": {"agree": 2, "disagree": 0}, "on_each_pair's_order": {"agree": 0, "disagree": 0, "too_close_to_tell": 1}}, "HSE06 against r²SCAN": {"on_each_member's_sign": {"agree": 2, "disagree": 0}, "on_each_pair's_order": {"agree": 0, "disagree": 0, "too_close_to_tell": 1}, "mean_difference": 0.01, "mean_absolute_difference_as_percent_of_the_mean_size": 0.0, "mean_absolute_difference_in_changes_between_members_as_percent_of_their_mean_size": null}, "PBEsol against r²SCAN": {"on_each_member's_sign": {"agree": 2, "disagree": 0}, "on_each_pair's_order": {"agree": 0, "disagree": 0, "too_close_to_tell": 1}, "mean_difference": -0.05, "mean_absolute_difference_as_percent_of_the_mean_size": 0.0, "mean_absolute_difference_in_changes_between_members_as_percent_of_their_mean_size": null}}}, {"quantity": "shift from the substrate's own line, of a surface atom that the species has changed, in eV", "methods_and_checks": ["Plane-wave PAW DFT in VASP 6.6.1, as the difference of total energies with and without a core hole, corrected on a surface for the hole's periodic images. Each functional takes the same structure, which r²SCAN+rVV10 in our DFT code relaxed, mostly from a learned potential's proposal. Each element's binding energies are tied to one measured line, so the functionals' agreement on their size shows little, and it's their changes between members that test them. The runs have a frozen core, and on our test molecules r²SCAN's 2p shifts of Al, Si, P and S were on average 6 to 7% larger than all-electron PySCF's, by up to 0.6 eV, and some metals' were off by as large a share or more. A small shift whose initial- and final-state parts nearly cancel can be off by a larger one. A member with unlike atoms of an element gives the sort that its note names. Unless the quantity names an element, that atom can be of another element from one member to the next, as the one that binds comes first. Outside metals each face has its own zero, its vacuum level, so a change of binding energy between faces includes that of their potentials, and spectra wouldn't show it as it stands. Members can differ in their site and coverage, and their own records have the known errors."], "members": [{"member": "H₂O", "note": "1s of surface O bonded to Si, and to Si of the species; its sort is unchecked against measurements", "r²SCAN": 0.2, "HSE06": 0.19, "PBEsol": 0.2}, {"member": "NH₃", "note": "1s of surface O bonded to Si, and to Si of the species; its sort is unchecked against measurements", "r²SCAN": 0.28, "HSE06": 0.25, "PBEsol": 0.27}], "agreement": {"margin": 0.1, "all methods": {"on_each_member's_sign": {"agree": 2, "disagree": 0}, "on_each_pair's_order": {"agree": 0, "disagree": 0, "too_close_to_tell": 1}}, "HSE06 against r²SCAN": {"on_each_member's_sign": {"agree": 2, "disagree": 0}, "on_each_pair's_order": {"agree": 0, "disagree": 0, "too_close_to_tell": 1}, "mean_difference": -0.02, "mean_absolute_difference_as_percent_of_the_mean_size": 8.3, "mean_absolute_difference_in_changes_between_members_as_percent_of_their_mean_size": null}, "PBEsol against r²SCAN": {"on_each_member's_sign": {"agree": 2, "disagree": 0}, "on_each_pair's_order": {"agree": 0, "disagree": 0, "too_close_to_tell": 1}, "mean_difference": -0.005, "mean_absolute_difference_as_percent_of_the_mean_size": 2.1, "mean_absolute_difference_in_changes_between_members_as_percent_of_their_mean_size": null}}}]}